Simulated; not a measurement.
{"formula": "Ba2LaSbO6", "space_group": "C2/m", "property": "Seebeck coefficient against doping and temperature", "of": {"carriers": "holes"}, "method": {"name": "Boltzmann equation at a constant relaxation time, on HSE06's bands with spin–orbit coupling, as our own script fitted them to its levels and r²SCAN's", "program": "The DFT code and BoltzTraP2 26.3.1", "known_error": "In our only tests with gaps over 1 eV in r²SCAN, on three oxides and TiCoSb, whose gaps reach 2.2 eV, it fell short of all 14 measured coefficients, typically by a third."}, "notes": ["BoltzTraP2 interpolated the bands from 367 k-points that symmetry leaves distinct, and misses further points near the edges by about 2 meV.", "Each mass is that of one parabolic band with as many holes and the same conductivity or Seebeck coefficient.", "The values without an axis are for grains of all orientations side by side. In so low a symmetry the axes are the conductivity's principal ones, which are found anew at each doping and temperature.", "While one sign of carrier conducts, the coefficient depends on how the relaxation time changes with energy, and not on its length. The second set of values has scattering in proportion to the density of states, which in doped crystals missed measurements by more, nearly always falling short, and sometimes had the wrong sign.", "Doping only moves the Fermi level in the static crystal's bands, which is crude at 10²¹ per cm³. Phonon drag and polarons are left out, and whether the crystal can be so doped or so heated isn't calculated.", "The remaining notes are on the crystal's structure and ground state.", "The gap in r²SCAN is typically 20 to 30% too narrow, by our tests."], "caution": "Some of these results are doubtful; see the notes after them.", "values": {"net_doping_per_cm3": [1e+18, 1e+19, 1e+20, 1e+21], "seebeck_coefficient_microvolt_per_K": {"300 K": [802, 603, 405, 204], "600 K": [845, 647, 448, 249], "900 K": [886, 688, 490, 292]}, "seebeck_coefficient_with_scattering_by_density_of_states_microvolt_per_K": {"300 K": [774, 575, 377, 181], "600 K": [830, 631, 433, 235], "900 K": [880, 681, 483, 287]}, "seebeck_coefficient_by_axis_microvolt_per_K": {"best conducting": {"300 K": [808, 609, 411, 211], "600 K": [843, 645, 446, 245], "900 K": [878, 680, 482, 283]}, "second": {"300 K": [785, 586, 388, 211], "600 K": [851, 652, 454, 254], "900 K": [890, 692, 494, 296]}, "third": {"300 K": [812, 614, 415, 186], "600 K": [842, 643, 445, 248], "900 K": [892, 694, 496, 300]}}, "conductivity_over_relaxation_time_1e18_per_ohm_m_s": {"300 K": [0.0056, 0.056, 0.56, 5.7], "600 K": [0.0046, 0.046, 0.46, 4.5], "900 K": [0.0039, 0.039, 0.39, 3.8]}, "conductivity_over_relaxation_time_by_axis_1e18_per_ohm_m_s": {"best conducting": {"300 K": [0.0063, 0.063, 0.63, 6.5], "600 K": [0.0053, 0.053, 0.53, 5.2], "900 K": [0.0044, 0.044, 0.44, 4.2]}, "second": {"300 K": [0.0055, 0.055, 0.54, 5.4], "600 K": [0.0045, 0.045, 0.45, 4.4], "900 K": [0.0039, 0.039, 0.38, 3.8]}, "third": {"300 K": [0.0051, 0.051, 0.51, 5.3], "600 K": [0.0041, 0.041, 0.41, 3.9], "900 K": [0.0035, 0.035, 0.35, 3.4]}}, "fermi_level_below_the_valence_band_top_eV": {"300 K": [-0.18, -0.12, -0.06, 0.01], "600 K": [-0.41, -0.29, -0.17, -0.05], "900 K": [-0.66, -0.48, -0.3, -0.11]}, "conductivity_mass_in_electron_masses": {"300 K": [5.0, 5.0, 5.0, 4.9], "600 K": [6.1, 6.1, 6.1, 6.3], "900 K": [7.2, 7.2, 7.2, 7.4]}, "seebeck_mass_in_electron_masses": {"300 K": [11, 11, 11, 9.9], "600 K": [7.6, 7.6, 7.6, 7.2], "900 K": [7.0, 7.0, 7.0, 6.9]}, "highest_power_factor_over_relaxation_time_1e10_W_per_m_K2_s": {"300 K": 24, "600 K": 28, "900 K": 32}, "doping_at_that_power_factor_per_cm3": {"300 K": 1e+21, "600 K": 1e+21, "900 K": 1e+21}, "seebeck_coefficient_at_that_power_factor_microvolt_per_K": {"300 K": 204, "600 K": 249, "900 K": 292}, "gap_of_these_bands_eV": 5.81}, "structure": {"cell": {"a": 10.554, "b": 6.095, "c": 6.152, "beta": 125.24}, "sites": [["Ba", "4i", 0.2481, 0, 0.7441], ["La", "2a", 0, 0, 0], ["Sb", "2d", 0, 0.5, 0.5], ["O", "4i", 0.2721, 0, 0.2139], ["O", "8j", 0.0312, 0.2689, 0.3045]], "relaxed_in": "r²SCAN", "starting_structure": "a calculated one from the Materials Project"}, "ground_state": {"method": "r²SCAN", "program": "dft", "energy_above_hull_meV_per_atom": 0, "magnetic_order": "none"}, "notes_on_the_results": {"notes": ["The holes are so heavy that they may hop rather than move in bands, which the calculation assumes.", "The bands are r²SCAN's, corrected by a fit to HSE06's own levels at 55 k-points. Near the edges the fit misses a point that is left out of it by about 4 meV, on average.", "The bands have a gap of 5.81 eV, against a gap of 4.80 eV in r²SCAN with spin–orbit coupling. HSE06 places f bands only roughly, so these results would be unreliable if the narrow f bands of La lay near a band edge, which this calculation doesn't tell.", "Within 0.3 eV of their top, the valence bands have maxima at the zone-boundary point k = (0.5, 0.5, −0.5) (2 valleys), at the zone-boundary point k = (1, 0, 0) (one valley, 0.02 eV lower), at the zone-boundary point k = (0, 0, 0.5) (one valley, 0.16 eV lower), at Γ (one valley, 0.18 eV lower) and further off at other points. Here k is in the reciprocal axes of the conventional cell. Valleys with a barrier of under 15 meV between them count as one.", "The highest power factor is sought among the dopings of 10¹⁷ to 10²¹ per cm³ that give the coefficient the carriers' own sign, and leave the Fermi level within 0.5 eV of the gap. At 300, 600 and 900 K it is still rising at one of those limits.", "The remaining notes are on the crystal's structure and ground state.", "The crystal's relaxation began in space group P2_1/c with 20 atoms in the primitive cell, and ended within 0.03 Å of the higher symmetry of space group C2/m."]}, "run_times": {"this_property": ["r²SCAN+SOC single point with band energies, 7 runs (10 atoms, 60 k-points): from 7 s (bands at 7 k-points) to 26 s (bands at 110 k-points) on 16 vCPUs (AMD EPYC), summing to 2.0 min.", "Gaussian-process model of a hybrid's correction to the bands, 3 runs: 2 to 4 s each on 4 vCPUs, summing to 8 s.", "HSE06+SOC single point with band energies, 2 runs (10 atoms, 3×3×3 k-mesh, light settings): 61 s (bands at 20 k-points) and 83 s (bands at 25 k-points) on 16 vCPUs (AMD EPYC).", "BoltzTraP2, band interpolation and Boltzmann transport (10 atoms, 15 bands, 367 irreducible k-points): 8 s on 4 vCPUs (Intel Xeon).", "BoltzTraP2, band interpolation and search for valleys (10 atoms, 15 bands, 367 irreducible k-points): 4 s on 4 vCPUs (Intel Xeon).", "Together these used 71 vCPU-minutes."]}}